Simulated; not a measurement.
{"formula": "AlP2O6F", "space_group": "C2/c", "property": "phonon spectrum", "method": {"name": "harmonic phonons by finite displacements in r²SCAN", "program": "Our DFT code for the forces and phonopy 4.13 for the dynamical matrices, with our own scripts for the force constants, their interpolation and the sums", "known_error": "In our tests of r²SCAN, 11 of 136 crystals with a measured structure had an imaginary mode, and in 7 crystals whose lowest mode was at 20i to 73i cm⁻¹, VASP's lay within 9 cm⁻¹ of it. Those tests had phonopy's usual interpolation, and not this one, which hasn't been tested against measurement. It's least sure for the softest sound waves, which it can make too stiff or too soft, above all in layers, chains or molecules."}, "notes": ["The force constants are from frozen waves at 6 distinct wavevectors, on a superlattice that is at least 8 Å across.", "The LO–TO splitting is from Born charges and ε∞ found by perturbation theory in our DFT code with r²SCAN.", "The optical frequencies at Γ are without the shift of the longitudinal modes.", "The zone's boundary is listed only where a wave doubles the cell.", "A negative frequency is an imaginary one.", "Wavevectors q are in the reciprocal axes of the conventional cell.", "The remaining notes are on the crystal's structure and ground state.", "The gap in r²SCAN is typically 20 to 30% too narrow, by our tests."], "caution": "Some of these results are doubtful; see the notes after them.", "structure": {"cell": {"a": 10.874, "b": 11.795, "c": 4.139, "beta": 111.33}, "sites": [["Al", "4e", 0, 0.231, 0.25], ["P", "8f", 0.237, 0.4183, 0.5657], ["O", "8f", 0.1257, 0.1187, 0.366], ["O", "8f", 0.1282, 0.3412, 0.3722], ["O", "8f", 0.2168, 0.4562, 0.9073], ["F", "4e", 0, 0.7678, 0.25]], "relaxed_in": "r²SCAN", "starting_structure": "a calculated one from the Alexandria database"}, "values": {"has_imaginary_modes": true, "most_imaginary_frequency_cm-1": -302, "most_imaginary_at": "Γ", "highest_frequency_cm-1": 1429, "optical_frequencies_at_gamma_cm-1": [-302, -302, -11, 66, 91, 110, 156, 175, 198, 208, 226, 235, 247, 250, 267, 285, 287, 291, 294, 306, 317, 323, 357, 378, 399, 410, 411, 419, 425, 426, 433, 467, 489, 502, 516, 521, 536, 638, 643, 659, 672, 716, 730, 830, 843, 946, 947, 1120, 1129, 1170, 1176, 1248, 1266, 1280, 1313, 1327, 1392], "highest_longitudinal_frequency_at_gamma_cm-1": 1421, "frequencies_at_zone_boundary_cm-1": {"q = (1/2, 1/2, 0)": [-301, -301, 69, 75, 85, 87, 124, 134, 158, 161, 186, 192, 202, 205, 223, 224, 235, 244, 250, 258, 296, 301, 317, 319, 328, 351, 384, 393, 406, 408, 417, 423, 440, 448, 472, 480, 523, 529, 591, 597, 611, 620, 651, 658, 733, 736, 840, 842, 946, 946, 1124, 1125, 1177, 1189, 1266, 1271, 1294, 1300, 1384, 1406], "q = (1, 0, 0)": [-301, -301, 41, 107, 108, 109, 147, 147, 148, 177, 182, 198, 200, 201, 207, 208, 229, 229, 255, 267, 285, 298, 311, 331, 341, 354, 361, 367, 377, 386, 406, 414, 425, 495, 499, 522, 551, 582, 599, 607, 608, 615, 617, 620, 741, 753, 819, 852, 946, 947, 1109, 1127, 1140, 1257, 1277, 1281, 1282, 1301, 1318, 1429], "q = (1/2, 1/2, 1/2)": [32, 74, 80, 88, 109, 119, 135, 148, 163, 166, 190, 195, 228, 235, 236, 244, 254, 263, 268, 290, 308, 334, 335, 337, 345, 361, 368, 387, 407, 414, 432, 432, 459, 470, 477, 481, 498, 518, 556, 557, 572, 579, 639, 642, 806, 812, 816, 819, 1054, 1070, 1073, 1087, 1194, 1209, 1219, 1243, 1269, 1305, 1313, 1365], "q = (1, 0, 1/2)": [88, 88, 94, 94, 126, 126, 151, 151, 165, 165, 176, 176, 231, 231, 250, 250, 252, 252, 269, 269, 292, 292, 350, 350, 362, 362, 373, 373, 420, 420, 437, 437, 469, 469, 476, 476, 505, 505, 532, 532, 613, 613, 620, 620, 811, 811, 817, 817, 1062, 1062, 1079, 1079, 1202, 1202, 1223, 1223, 1295, 1295, 1341, 1341], "q = (0, 0, 1/2)": [88, 88, 91, 91, 130, 130, 148, 148, 160, 160, 169, 169, 228, 228, 248, 248, 264, 264, 281, 281, 296, 296, 336, 336, 372, 372, 377, 377, 414, 414, 418, 418, 466, 466, 484, 484, 512, 512, 528, 528, 615, 615, 626, 626, 808, 808, 817, 817, 1060, 1060, 1081, 1081, 1203, 1203, 1221, 1221, 1293, 1293, 1343, 1343]}, "dispersion_cm-1": {"(ζ, 0, 0)": {"ζ = 0": [-302, -302, -11, 0, 0, 0, 66, 91, 110, 156, 175, 199, 208, 228, 235, 247, 250, 267, 285, 287, 292, 294, 306, 317, 324, 357, 378, 399, 410, 413, 425, 426, 433, 467, 489, 502, 510, 521, 524, 536, 638, 643, 672, 672, 716, 730, 830, 843, 946, 947, 1120, 1129, 1170, 1176, 1251, 1266, 1280, 1327, 1392, 1421], "ζ = 1/2*": [-301, -301, 63, 76, 88, 99, 118, 146, 150, 157, 157, 188, 206, 221, 224, 232, 240, 247, 252, 257, 273, 301, 310, 341, 344, 349, 377, 384, 397, 400, 411, 419, 434, 471, 487, 510, 519, 547, 551, 568, 632, 638, 639, 650, 730, 745, 825, 848, 946, 947, 1114, 1129, 1156, 1204, 1265, 1272, 1290, 1305, 1370, 1426], "ζ = 1": [-301, -301, 41, 107, 108, 109, 147, 147, 148, 177, 182, 198, 200, 201, 207, 208, 229, 229, 255, 267, 285, 298, 311, 331, 341, 354, 361, 367, 377, 386, 406, 414, 425, 495, 499, 522, 551, 582, 599, 607, 608, 615, 617, 620, 741, 753, 819, 852, 946, 947, 1109, 1127, 1140, 1257, 1277, 1281, 1282, 1301, 1318, 1429]}, "(0, ζ, 0)": {"ζ = 0": [-302, -302, -11, 0, 0, 0, 66, 91, 110, 156, 175, 198, 208, 226, 236, 247, 250, 267, 285, 288, 291, 294, 306, 317, 323, 357, 379, 399, 410, 411, 419, 425, 426, 453, 489, 502, 505, 516, 536, 570, 643, 646, 659, 672, 716, 730, 843, 850, 946, 947, 1129, 1129, 1170, 1248, 1266, 1280, 1284, 1313, 1327, 1399], "ζ = 1/2*": [-301, -301, 17, 64, 70, 94, 97, 128, 133, 158, 190, 190, 207, 208, 224, 234, 234, 245, 262, 286, 294, 300, 314, 329, 330, 351, 373, 383, 384, 394, 407, 409, 444, 477, 493, 524, 529, 540, 543, 580, 628, 633, 651, 657, 731, 735, 834, 851, 946, 947, 1120, 1128, 1154, 1253, 1272, 1278, 1284, 1309, 1322, 1415], "ζ = 1": [-301, -301, 41, 107, 108, 109, 147, 147, 148, 177, 182, 198, 200, 201, 207, 208, 229, 229, 255, 267, 285, 298, 311, 331, 341, 354, 361, 367, 377, 386, 406, 414, 425, 495, 499, 522, 551, 582, 599, 607, 608, 615, 617, 620, 741, 753, 819, 852, 946, 947, 1109, 1127, 1140, 1257, 1277, 1281, 1282, 1301, 1318, 1429]}, "(0, 0, ζ)": {"ζ = 0": [-302, -203, -11, 0, 0, 0, 66, 91, 110, 156, 175, 199, 208, 227, 235, 247, 250, 271, 285, 287, 291, 294, 306, 317, 324, 357, 378, 399, 410, 412, 425, 426, 433, 450, 467, 489, 502, 521, 536, 569, 638, 643, 659, 672, 726, 730, 830, 843, 947, 1043, 1120, 1129, 1170, 1176, 1250, 1266, 1280, 1327, 1339, 1392], "ζ = 1/4*": [-162, -34, 73, 83, 87, 105, 131, 137, 156, 167, 185, 187, 194, 207, 213, 214, 229, 261, 280, 285, 289, 320, 321, 341, 345, 360, 369, 397, 401, 411, 428, 435, 439, 439, 461, 477, 508, 537, 545, 557, 605, 613, 656, 661, 745, 765, 834, 848, 993, 1052, 1104, 1114, 1177, 1186, 1236, 1261, 1275, 1314, 1339, 1370], "ζ = 1/2": [88, 88, 91, 91, 130, 130, 148, 148, 160, 160, 169, 169, 228, 228, 248, 248, 264, 264, 281, 281, 296, 296, 336, 336, 372, 372, 377, 377, 414, 414, 418, 418, 466, 466, 484, 484, 512, 512, 528, 528, 615, 615, 626, 626, 808, 808, 817, 817, 1060, 1060, 1081, 1081, 1203, 1203, 1221, 1221, 1293, 1293, 1343, 1343]}}, "density_of_states": {"bin_width_cm-1": 100, "percent_of_modes": [5, 13, 14, 12, 13, 8, 6, 3, 4, 1, 3, 4, 6, 4, 0], "percent_imaginary": 2.1}, "mean_frequency_cm-1": null, "zero_point_energy_meV_per_atom": null, "vibrational_entropy_J_per_K_mol_atoms": null, "isochoric_heat_capacity_J_per_K_mol_atoms": null}, "ground_state": {"method": "r²SCAN", "program": "our DFT code", "energy_above_hull_meV_per_atom": 89, "magnetic_order": "none"}, "notes_on_the_results": {"notes": ["For the interpolation, each force constant, apart from the dipoles' part, which is summed by Ewald's method, is shared among its pair's periodic images, with weights that fall as the seventh power of their distance, and the shares are then adjusted to meet Born and Huang's conditions of rotational invariance and zero stress. That leaves the modes at the superlattice's own wavevectors as they were calculated.", "There are imaginary modes at 3 of the 6 wavevectors that were calculated. The lowest calculated mode is 302i cm⁻¹ at Γ. It has 65% of its kinetic energy on Al and 33% on F, and moves the atoms mostly along c. Al moves furthest. So the crystal would distort at 0 K.", "The sums over the modes don't count as values, since they need every mode to be real. With every imaginary mode, which is 2.1% of all, taken as a real one of the same size, the sums over the zone give a mean frequency of 535 cm⁻¹, a zero-point energy of 99.5 meV per atom, and at 298 K an entropy of 15.2 and a heat capacity of 15.6 J/(K·mol of atoms). The lowest gap in the spectrum runs from 674 to 716 cm⁻¹.", "The dispersion's lines are in the reciprocal axes of the conventional cell, and run from Γ up to the wave that doubles the primitive cell. A point with * is interpolated, which is least sure for the lowest branches, and can make a real mode imaginary, or an imaginary one real. At ζ = 0 the longitudinal modes have their shift for that direction. On a superlattice under 10 Å across, a low mode with * can be off by half or more, as one was in our test of HfVGe."]}, "run_times": {"this_property": ["Our DFT code, r²SCAN single point, 33 runs (20 atoms, 48 k-points): 9 to 35 s each on 4 vCPUs, summing to 8.7 min.", "Our DFT code, r²SCAN single point, 106 runs (40 atoms, 24 k-points): 7 to 31 s each on 16 vCPUs, summing to 22 min.", "Our DFT code, r²SCAN DFPT permittivity and Born charges with their ground state (20 atoms, 36 k-points, further k-points of its own for the field's response): 9 s on 16 vCPUs (AMD EPYC).", "phonopy, phonon spectrum and thermal properties from given force constants (20 atoms): 5 s on 4 vCPUs (AMD EPYC).", "phonopy, phonon spectrum and thermal properties from given force constants (20 atoms): 58 s on 1 vCPU (Intel Xeon).", "phonopy, phonon density of states from given force constants (20 atoms): 16 s on 1 vCPU (Intel Xeon).", "phonopy, phonon dispersion from given force constants (20 atoms): 1 s on 1 vCPU (Intel Xeon).", "Together these used 6.4 vCPU-hours."]}}